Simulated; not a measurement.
{"formula": "RbSO2F", "space_group": "P2_1/m", "property": "surface energy and band edges", "of": {"face": "(0 0 1)", "termination": "F, with S at 0.34 Å beneath it as cut"}, "method": {"name": "r²SCAN on a slab, with HSE06 for the band edges that are marked so", "program": "dft", "known_error": "In our tests on ten faces, ionisation energies were on average 0.4 eV off in HSE06 and 0.8 in r²SCAN, and up to 1.1 and 1.7 too low (MgO), and seven faces' affinities 0.3 and 0.4 eV off on average, and up to 0.9 and 1.2; the surface energy is untested."}, "notes": ["The cut breaks 7.1 Rb–F (2.96 Å) and 7.1 Rb–S (3.72 Å) bonds per nm², for the two new faces together.", "The slab is bare and stoichiometric. A learned potential (PET-OMat) chose its cut and starting positions, from which r²SCAN relaxed it, with its middle held. A reconstruction may have been missed.", "The remaining notes are on the crystal's structure and ground state.", "The gap in r²SCAN is typically 20 to 30% too narrow, by our tests."], "caution": "Some of these results are doubtful; see the notes after them.", "structure": {"cell": {"a": 4.78, "b": 5.918, "c": 7.058, "beta": 106.19}, "sites": [["Rb", "2e", 0.1623, 0.25, 0.2852], ["S", "2e", 0.3966, 0.25, 0.8243], ["O", "4f", 0.3308, 0.0447, 0.7026], ["F", "2e", 0.7831, 0.25, 0.8737]], "relaxed_in": "r²SCAN", "starting_structure": "a calculated one from the Materials Project", "slab": {"atoms": 30, "thickness_A": 20.3, "surface_cell": {"a": 4.78, "b": 5.92, "gamma": 90.0}}}, "values": {"surface_energy_J_per_m2": 0.099, "ionisation_energy_eV": 6.49, "electron_affinity_eV": 1.86, "ionisation_energy_hse06_eV": 7.17, "electron_affinity_hse06_eV": 1.37, "gap_at_face_eV": 4.63, "tensile_surface_stress_averaged_over_directions_N_per_m": 0.1, "outer_atoms_move_out_from_slab_middle_A": {"F": -0.21}}, "ground_state": {"method": "r²SCAN", "program": "dft", "energy_above_hull_meV_per_atom": 53, "magnetic_order": "none"}, "notes_on_the_results": {"notes": ["The face is weakly bound and r²SCAN lacks long-range dispersion forces, so its surface energy may be too low.", "Another cut of this face gives 0.13 J/m²."]}, "run_times": {"this_property": ["The learned potential PET-OMat, first guess at the structure, which DFT may not use (10 atoms): 8 s on 4 vCPUs (Intel Xeon).", "The learned potential PET-OMat, screening and relaxations of candidate slabs, 3 runs (at most 128 atoms): from 78 s (1 face) to 3.9 min (14 faces) on 16 vCPUs, summing to 6.6 min.", "r²SCAN relaxation in a fixed cell, 8 runs (cell with vacuum): from 9 s (20 atoms, 12 k-points, 5 steps) to 33 s (50 atoms, 9 k-points, 6 steps) on 16 vCPUs (AMD EPYC), summing to 2.2 min.", "r²SCAN single point, 10 runs: from 8 s (10 atoms, 80 k-points) to 28 s (30 atoms, 12 k-points, cell with vacuum) on 4 vCPUs (AMD EPYC), summing to 2.6 min.", "r²SCAN single point, 5 runs (cell with vacuum): from 10 s (30 atoms, 9 k-points) to 20 s (50 atoms, 12 k-points) on 16 vCPUs (AMD EPYC), summing to 70 s.", "r²SCAN single point with band energies, 4 runs (cell with vacuum): from 16 s (30 atoms, 20 k-points, bands at 28 k-points) to 54 s (50 atoms, 9 k-points, bands at 20 k-points) on 16 vCPUs (AMD EPYC), summing to 2.2 min.", "r²SCAN single point with band energies, 2 runs (10 atoms, bands at 1 k-point): 6 s (30 k-points) and 7 s (36 k-points) on 4 vCPUs (AMD EPYC).", "HSE06 single point with band energies (10 atoms, 30 k-points, bands at 3 k-points): 8 s on 16 vCPUs (AMD EPYC).", "HSE06 single point, 4 runs (cell with vacuum): from 13 s (20 atoms, 9 k-points) to 34 s (30 atoms, 6 k-points) on 16 vCPUs (AMD EPYC), summing to 97 s.", "Together these used 3.9 vCPU-hours.", "These runs were for 4 cuts of its faces together."]}}